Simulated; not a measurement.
{"formula": "SrAlSi", "space_group": "P-6m2", "property": "electric field gradients and quadrupole couplings", "method": {"name": "r²SCAN", "program": "dft", "known_error": "In our tests on 74 crystals, 83 quadrupole couplings of various elements lay typically 10% from the measured ones, and within 25% four times in five, though small ones can be far off."}, "notes": ["The gradients are for atoms at rest. Vzz is the tensor's principal value of largest size. A coupling is the size of eQVzz/h, for the isotope's tabulated quadrupole moment Q (Stone, IAEA, INDC(NDS)-0833, 2021)."], "caution": "Some of these results are doubtful; see the notes after them.", "values": {"sites": {"Sr": {"Vzz_1e21_V_per_m2": 1.24, "asymmetry": 0.0, "isotope": "87Sr", "quadrupole_coupling_size_MHz": 9.14, "highest_NQR_line_MHz": 1.52}, "Al": {"Vzz_1e21_V_per_m2": 0.65, "asymmetry": 0.0, "Vzz_axis": "along c", "isotope": "27Al", "quadrupole_coupling_size_MHz": 2.29, "highest_NQR_line_MHz": 0.686}, "Si": {"Vzz_1e21_V_per_m2": 0.11, "asymmetry": 0.0}}}, "structure": {"cell": {"a": 4.257, "c": 4.763}, "sites": [["Sr", "1a", 0, 0, 0], ["Al", "1d", "1/3", "2/3", 0.5], ["Si", "1f", "2/3", "1/3", 0.5]], "relaxed_in": "r²SCAN", "starting_structure": "a calculated one from the Materials Project"}, "ground_state": {"method": "r²SCAN", "program": "dft", "energy_above_hull_meV_per_atom": 0, "magnetic_order": "none"}, "notes_on_the_results": {"notes": ["By Löwdin's projections, Al's p orbital along the axis of Vzz holds 0.86 electrons, and the two across it 0.69 each on average. These counts move charge from anions to cations, so they compare only between sites with like neighbours, and to about 0.03 electron. So small an imbalance says little about the gradient.", "At Sr and Si, a coarser mesh of k-points may change the gradient by up to a quarter, or by 0.04 × 10²¹ V/m² where it is small."]}, "run_times": {"this_property": ["r²SCAN single point with electric field gradients (3 atoms, 16,224 k-points): 5 s on 16 vCPUs (AMD EPYC).", "r²SCAN single point with electric field gradients (3 atoms, 6,137 k-points): 19 s on 4 vCPUs (AMD EPYC).", "r²SCAN single point (3 atoms, 3,584 k-points): 6 s on 4 vCPUs (AMD EPYC).", "Together these used 3.0 vCPU-minutes."]}}